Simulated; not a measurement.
{"formula": "Cu2SeF", "space_group": "C2/m", "property": "Bader charges", "method": {"name": "r²SCAN, with Bader's analysis of the density", "program": "our DFT code", "known_error": "In our tests on over 100 crystals, our DFT code's and VASP's mean charges of an element differed by 0.01 e in the median, and by about 0.3 e at most, in perchlorates, where our DFT code's match a calculation with all the electrons."}, "notes": ["Sites are numbered by element in the order of the structure's list, and are given only where an element's atoms differ by 0.05 e or more.", "A Bader charge is not an oxidation state: in a salt it's usually smaller, and in an alloy it also counts how the atoms share the space.", "Our own script averages the atoms' charges, and gives any maximum of the density on a bond between two like atoms of a non-metal or metalloid to those atoms.", "Electrons between the atoms, as in an electride, count as an atom's unless the density has a maximum there."], "structure": {"cell": {"a": 12.494, "b": 4.096, "c": 5.086, "beta": 113.21}, "sites": [["Cu", "4i", 0.1254, 0, 0.377], ["Cu", "4i", 0.3094, 0, 0.0201], ["Se", "4i", 0.095, 0, 0.8419], ["F", "4i", 0.3286, 0, 0.5885]], "relaxed_in": "r²SCAN", "starting_structure": "a calculated one from the Alexandria database"}, "values": {"mean_charges_e": {"Cu": 0.67, "Se": -0.56, "F": -0.78}, "charges_of_unlike_sites_e": {"Cu1": 0.82, "Cu2": 0.52}, "mean_basin_volumes_Å3": {"Cu": 12.0, "Se": 23.5, "F": 12.3}}, "ground_state": {"method": "r²SCAN", "program": "our DFT code", "energy_above_hull_meV_per_atom": 101, "magnetic_order": "none"}, "run_times": {"this_property": ["Our DFT code, r²SCAN single point with Bader charges (8 atoms, 800 k-points): 15 s on 16 vCPUs (AMD EPYC)."]}}